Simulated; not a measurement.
{"formula": "YbUTe4", "space_group": "Imm2", "property": "magnetic ground state among collinear orders", "method": {"name": "r²SCAN+rVV10", "program": "dft", "known_error": "On compounds of Ce, Yb and the actinides in our tests, it told rightly whether a magnet has a net moment or is an antiferromagnet in 29 of 41, and gave moments to 30 of 43 that have no magnetic order. Its competing phases and elements may have used any of our builds. Put on one zero, their energies agreed within 0.13 meV per atom in nine of ten, but about one magnetic run in fifty ended in another state."}, "notes": ["The moments are spins alone, and a site's is that within a sphere whose radius is about 0.4 of its atom's shortest bond.", "A label such as Te2 counts that element's sites, in the structure's order.", "The values with spin–orbit coupling rest on a further run, with no atom moved and the spins started along c. All the others leave it out. A small change in an actinide's spin doesn't show that the coupling matters little.", "r²SCAN binds trivalent Yb too weakly, by about 0.6 eV for each Yb atom beyond its usual error, and divalent YbCl₂ by 0.4, in our tests against measurement. It also puts Yb's filled 4f levels too high, which narrows the gap of a compound of divalent Yb or closes it.", "A partly filled 5f shell has several states in r²SCAN, and a calculation can end in one that is up to 0.1 eV per atom above the lowest, with another gap and another ranking of the magnetic orders. In our tests, r²SCAN's volumes for metals with moments on uranium ran from 4% too small to 7% too large.", "The moments on uranium are the spins alone, without the orbital moment, which opposes the spin and is usually as large or larger. The real moments on uranium, and their order, may be quite different, and in many such metals they vanish.", "DFT can miss strong correlation in the 5f bands of uranium, so the real states at the Fermi level may be quite different.", "r²SCAN+rVV10 can give a metal moments that are too large, or that the real one lacks, and can choose the wrong order."], "caution": "Some of these results are doubtful; see the notes after them.", "values": {"magnetic_order": "antiferromagnetic", "kind_of_order_is_decided_in_this_method": true, "net_moment_μB_per_formula_unit": 0.0, "site_moments_μB": {"Yb": [0.42, -0.42], "U": [2.12, -2.12], "Te2": [0.06, -0.06], "Te3": [0.04, -0.04]}, "with_spin_orbit": {"sizes_of_spin_moments_μB": {"Yb": 0.29, "U": 1.95}}, "without_it_on_the_same_k_points": {"sizes_of_spin_moments_μB": {"Yb": 0.42, "U": 2.12}}, "list_of_orders": [{"order": "spins opposed in none of the U–U pairs at 4.23 Å, all at 6.06 Å, none of the U–Yb pairs at 3.98 Å and half at 4.83 Å", "energy_meV_per_magnetic_atom": -12.6}, {"order": "spins opposed in none of the U–U pairs at 4.23 Å, none at 6.06 Å, all of the U–Yb pairs at 3.98 Å and none at 4.83 Å", "energy_meV_per_magnetic_atom": -6.9}, {"order": "the ground state's order (spins opposed in none of the U–U pairs at 4.23 Å, all at 6.06 Å, all of the U–Yb pairs at 3.98 Å and half at 4.83 Å)", "energy_meV_per_magnetic_atom": -6.5}, {"order": "parallel spins", "energy_meV_per_magnetic_atom": 0}]}, "structure": {"cell": {"a": 4.243, "b": 6.062, "c": 14.187}, "sites": [["Yb", "2a", 0, 0, 0], ["U", "2a", 0, 0, 0.2813], ["Te", "2b", 0, 0.5, 0.3462], ["Te", "2b", 0, 0.5, 0.9371], ["Te", "4d", 0, 0.2532, 0.6468]], "relaxed_in": "r²SCAN+rVV10", "starting_structure": "a guess, made by putting other elements into another crystal's structure, and relaxing or resizing it with learned potentials"}, "ground_state": {"method": "r²SCAN+rVV10", "program": "dft", "energy_above_hull_meV_per_atom": 28}, "notes_on_the_results": {"notes": ["By their coarse meshes of k-points, the list's energies can be several meV off.", "Spins are parallel out to 4.24 Å, and opposed in all of the U–U pairs at 6.06 Å and in all at 7.40 Å. The spins form alternating (011) layers, 5.6 Å apart. The pairs of U spins that Te bridges at over 140° are U–Te–U at 6.06 Å (146°), all opposed.", "This is the lowest state found from ten collinear starts. The list's distances and energies, per U, are from rougher runs with fewer k-points, on the structure relaxed from parallel spins. With the two compared states relaxed and with the full k-points, this state lies 13.8 meV per U below parallel spins. The order that is lowest in the list has no final run to set against this one, so the pattern of the opposed spins is in doubt. The list leaves out further states, from −2.6 up.", "In its magnetic order, a distortion shifts atoms by up to 0.01 Å, which is averaged out in the structure that is given.", "With an open 4f shell on Yb, the crystal may really have a gap: in our tests r²SCAN left none in NaYbS₂, to which HSE06 gave 2.2 eV.", "Spin–orbit coupling takes the ground state's density of states at the Fermi level from 0.88 to 1.07 per eV per atom. So large a change may come from a sharp peak, and is then unreliable."]}}